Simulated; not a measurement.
{"formula": "K2Ni(NO3)4", "space_group": "Cc", "property": "band gap", "method": {"name": "HSE06, without phonons or spin–orbit coupling", "program": "dft", "known_error": "In our tests on 44 magnetic insulators of 3d metals, HSE06 missed the measured gap, mostly an edge of absorption, by 0.7 eV on average, and was usually too wide."}, "notes": ["The least direct gap is taken within one spin.", "The nitrate ion also absorbs light near 4.1 eV, by an excitation within the ion, which a band gap leaves out (in water at 303 nm: Holliman et al., 2017, Sci. Rep. 7, 11105).", "Excitations within a partly filled d shell can absorb light far below this gap.", "Coordinates of k are in the reciprocal axes of the conventional cell.", "The remaining notes are on the crystal's structure and ground state.", "r²SCAN+U can choose the wrong magnetic order, or give one to a crystal that really has none."], "caution": "The crystal's structure or ground state is in some doubt; see the notes after the results.", "values": {"band_gap_eV": 4.96, "gap_type": "between opposite spins", "valence_top_at": "zone-boundary point k = (0.5, 0.5, 0)", "conduction_bottom_at": "zone-boundary point k = (1, 0, 0)", "least_direct_gap_eV": 4.99, "least_direct_gap_at": "zone-boundary point k = (1, 0, 0)", "sizes_of_the_largest_moments_within_atomic_spheres_μB": {"Ni": 1.72}}, "structure": {"cell": {"a": 16.843, "b": 7.002, "c": 9.069, "beta": 98.23}, "sites": [["K", "4a", 0, 0.1256, 0], ["K", "4a", 0.1999, 0.3406, 0.4375], ["Ni", "4a", 0.3219, 0.1528, 0.8272], ["N", "4a", 0.0017, 0.4264, 0.3635], ["N", "4a", 0.1469, 0.1637, 0.7524], ["N", "4a", 0.2766, 0.1703, 0.1261], ["N", "4a", 0.3793, 0.4476, 0.7341], ["O", "4a", 0.0136, 0.2681, 0.3094], ["O", "4a", 0.058, 0.4609, 0.902], ["O", "4a", 0.0952, 0.1681, 0.6408], ["O", "4a", 0.1391, 0.0705, 0.8649], ["O", "4a", 0.2113, 0.2623, 0.748], ["O", "4a", 0.2474, 0.3268, 0.0925], ["O", "4a", 0.2782, 0.1095, 0.2586], ["O", "4a", 0.3056, 0.0639, 0.0354], ["O", "4a", 0.3583, 0.3097, 0.6466], ["O", "4a", 0.3616, 0.4303, 0.8656], ["O", "4a", 0.4161, 0.4143, 0.198], ["O", "4a", 0.4315, 0.0204, 0.8826]], "relaxed_in": "r²SCAN+U (U = 2.4 eV on Ni)", "starting_structure": "a calculated one from the Materials Project"}, "ground_state": {"method": "r²SCAN+U", "program": "dft", "energy_above_hull_meV_per_atom": 0, "band_gap_eV": 3.5, "magnetic_order": "ferromagnetic", "kind_of_order_is_decided_in_this_method": false}, "notes_on_the_results": {"notes": ["The valence top is in the majority spin, and the conduction bottom in the other.", "The remaining notes are on the crystal's structure and ground state.", "The magnetic order is undecided, since the lowest states are too close to rank with confidence."]}, "run_times": {"this_property": ["HSE06 single point with band energies (38 atoms, 15 k-points, bands at 6 k-points, spin-polarised): 3.6 min on 16 vCPUs (AMD EPYC)."]}}